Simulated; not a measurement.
{"formula": "CrSBr", "space_group": "Pmmn", "property": "electric field gradients and quadrupole couplings", "method": {"name": "r²SCAN+rVV10", "program": "dft", "known_error": "In our tests on 74 crystals, none a known magnet or with a U, 83 quadrupole couplings lay typically 10% from the measured ones, but small ones can be far off, and in four salts with nearly degenerate d orbitals Fe's Mössbauer splittings were mostly 1.6 to 3 times too large."}, "notes": ["The gradients are for atoms at rest. Vzz is the tensor's principal value of largest size. A coupling is the size of eQVzz/h, for the isotope's tabulated quadrupole moment Q (Stone, IAEA, INDC(NDS)-0833, 2021).", "The gradients are those of the magnetic state, whose order, uneven filling of the orbitals or slight distortion can give a site a gradient or an asymmetry that the structure's symmetry forbids. Where it makes a site's atoms differ, the largest is given. An NQR line leaves out the hyperfine field of that order, which would split it.", "The remaining notes are on the crystal's structure and ground state.", "Without a U, the gap in r²SCAN+rVV10 of a compound with moments on an open d shell can be several times too narrow.", "r²SCAN+rVV10 can choose the wrong magnetic order, or give one to a crystal that really has none."], "caution": "The crystal's structure or ground state is in some doubt; see the notes after the results.", "values": {"sites": {"Cr": {"Vzz_1e21_V_per_m2": 1.64, "asymmetry": 0.57, "isotope": "53Cr", "quadrupole_coupling_size_MHz": 5.95, "highest_NQR_line_MHz": 3.13}, "S": {"Vzz_1e21_V_per_m2": -2.17, "asymmetry": 0.78, "isotope": "33S", "quadrupole_coupling_size_MHz": 3.64, "highest_NQR_line_MHz": 2.0}, "Br": {"Vzz_1e21_V_per_m2": -21.9, "asymmetry": 0.06, "Vzz_axis": "along b", "isotope": "79Br", "quadrupole_coupling_size_MHz": 163, "highest_NQR_line_MHz": 81.6}}}, "structure": {"origin_choice": 2, "cell": {"a": 3.527, "b": 4.744, "c": 7.961}, "sites": [["Cr", "2a", 0.25, 0.25, 0.1268], ["S", "2b", 0.25, 0.75, 0.0757], ["Br", "2b", 0.25, 0.75, 0.6498]], "relaxed_in": "r²SCAN+rVV10", "starting_structure": "a calculated one from the Materials Project"}, "ground_state": {"method": "r²SCAN+rVV10", "program": "dft", "energy_above_hull_meV_per_atom": 0, "magnetic_order": "ferromagnetic", "kind_of_order_is_decided_in_this_method": false}, "notes_on_the_results": {"notes": ["By Löwdin's projections, Br's p orbital along the axis of Vzz holds 1.92 electrons, and the two across it 1.72 each on average. These counts move charge from anions to cations, so they compare only between sites with like neighbours, and to about 0.03 electron. In our tests an imbalance of under 0.2 electron followed the gradient poorly.", "The remaining notes are on the crystal's structure and ground state.", "The magnetic order is undecided, since the lowest states are too close to rank with confidence.", "The gap depends on the order: in r²SCAN+rVV10 and on the same k-points, another state, with opposed spins and no net moment, has a gap that is 0.17 eV wider."]}, "run_times": {"this_property": ["r²SCAN+rVV10 single point with electric field gradients (6 atoms, 288 k-points, spin-polarised): 22 s on 4 vCPUs (AMD EPYC).", "r²SCAN+rVV10 single point (6 atoms, 288 k-points, spin-polarised): 42 s on 4 vCPUs (AMD EPYC).", "Together these used 4.3 vCPU-minutes."]}}